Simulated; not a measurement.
{"formula": "C5H12CdCl3N", "space_group": "Cc", "property": "piezoelectric response", "method": {"name": "r²SCAN+rVV10, from the Berry phases and stresses of strained cells, the Born charges and the vibrations at Γ, at 0 K, with the response to a field in r²SCAN", "program": "dft", "known_error": "In our tests of r²SCAN on three crystals like wurtzite, d₃₃ was 2 to 20% from the measured one, and a soft crystal's coefficients, or those whose electrons' and atoms' parts largely cancel, can be much further off."}, "notes": ["The H nuclei's zero-point motion is left out, and can change the response greatly where a hydrogen bond is short or a group of atoms turns easily.", "The coefficients are the independent ones of one domain, in Voigt's notation, with x along a and y in the plane of a and b. e is for a held strain, and d for a free crystal. Both change sign in the inverted crystal.", "The remaining notes are on the crystal's structure and ground state.", "The gap in r²SCAN+rVV10 is typically 20 to 30% too narrow, by our tests."], "caution": "Some of these results are doubtful; see the notes after them.", "structure": {"cell": {"a": 7.342, "b": 18.933, "c": 6.63, "beta": 94.51}, "sites": [["N", "4a", 0, 0.0873, 0.0084], ["H", "4a", 0.0281, 0.2566, 0.4326], ["H", "4a", 0.0224, 0.0749, 0.8616], ["H", "4a", 0.1267, 0.0885, 0.0869], ["H", "4a", 0.1496, 0.1931, 0.8883], ["H", "4a", 0.172, 0.1933, 0.3306], ["H", "4a", 0.1912, 0.2957, 0.0993], ["H", "4a", 0.2576, 0.2939, 0.746], ["H", "4a", 0.273, 0.3501, 0.4343], ["H", "4a", 0.3742, 0.3696, 0.8378], ["H", "4a", 0.4239, 0.453, 0.5634], ["H", "4a", 0.4531, 0.2599, 0.2988], ["H", "4a", 0.4552, 0.1899, 0.5999], ["Cd", "4a", 0.4639, -0.0003, 0.3587], ["C", "4a", 0.0218, 0.2159, 0.9333], ["C", "4a", 0.0478, 0.2248, 0.2987], ["C", "4a", 0.0603, 0.269, 0.1072], ["C", "4a", 0.3848, 0.3234, 0.7407], ["C", "4a", 0.4045, 0.3428, 0.5196], ["Cl", "4a", 0.2197, 0.4564, 0.1298], ["Cl", "4a", 0.2238, 0.0587, 0.5888], ["Cl", "4a", 0.4414, 0.1079, 0.1099]], "relaxed_in": "r²SCAN+rVV10", "starting_structure": "a measured one from the Crystallography Open Database"}, "values": {"largest_longitudinal_e_C_per_m2": 0.14, "largest_longitudinal_d_pC_per_N": 6.6, "largest_shear_d_pC_per_N": 8.0, "size_of_hydrostatic_d_pC_per_N": 3.2, "largest_longitudinal_g_mV_m_per_N": 148, "largest_thickness_coupling_k2_percent": null, "largest_shear_thickness_coupling_k2_percent": null, "largest_clamped_film_e31f_C_per_m2": 0.11, "largest_harvesting_figure_GPa": 0.24, "e_C_per_m2": {"e11": 0.05, "e12": 0.02, "e13": -0.04, "e15": 0.03, "e24": 0.02, "e26": 0.02, "e31": -0.02, "e32": 0.01, "e33": -0.13, "e35": -0.04}, "d_pC_per_N": {"d11": 1.8, "d12": 0.7, "d13": -1.5, "d15": 2.5, "d24": 2.7, "d26": 1.7, "d31": 0.0, "d32": 2.4, "d33": -5.4, "d35": -6.3}, "elastic_constants_GPa": {"C11": 32.9, "C12": 13.3, "C13": 10.5, "C22": 25.7, "C23": 10.3, "C33": 33.4, "C44": 8.7, "C55": 9.7, "C66": 11.0, "C15": -0.6, "C25": -0.5, "C35": -4.5, "C46": -1.1}}, "ground_state": {"method": "r²SCAN+rVV10", "program": "dft", "energy_above_hull_meV_per_atom": 54, "magnetic_order": "none"}, "notes_on_the_results": {"notes": ["The longitudinal e is largest in size along (x, y, z) = (0.20, 0.00, 0.98), at −0.14 C/m². Of that, 0.00 comes from the electrons with the atoms held, and −0.14 from the atoms' shifts.", "The coupling k² of a plate's longitudinal thickness vibration is too unsure to count as a result, since a strain or a vibration is so soft that a small error in its stiffness would change it by more than a quarter. A shear thickness vibration's k² is too unsure to count as a result, since a small error in the forces would change it by more than a quarter.", "In a film that its substrate holds in the plane, the transverse coefficient e₃₁,f, which is the charge on its faces for a stretch in the plane, is up to 0.11 C/m² in size, with the film's normal along (x, y, z) = (−0.62, 0.00, 0.79). With that normal, e₃₁,f is −0.11 C/m² for a stretch along (x, y, z) = (0.79, 0.00, 0.62), against −0.01 for one across that. Of the −0.11, 0.00 comes from the electrons with the atoms held, and −0.11 from the atoms' shifts. The harvesting figure e₃₁,f²/ε is up to 0.24 GPa, with the normal along (x, y, z) = (−0.62, 0.00, 0.79), where the film's relative permittivity is 5.6.", "In size, the largest longitudinal d is 6.6 pC/N, along (x, y, z) = (0.28, 0.00, 0.96). The largest voltage coefficient g of a plate with electrodes on its faces, which is d over the free crystal's permittivity, both along its normal, is 148 mV m/N, along (x, y, z) = (0.30, 0.00, 0.95). The largest shear coefficient of any cut is 8.0 pC/N in size, with the field along (x, y, z) = (−0.25, 0.00, 0.97), and the shear in a plane that contains the field. The hydrostatic coefficient, which is the polarisation that an equal pressure on all sides gives, is 3.2 pC/N in size.", "Those oversensitive figures came out as follows: the longitudinal k² 1.5% and the shear k² 1.2%.", "The lowest vibration at Γ, at 46 cm⁻¹, is too near zero to tell whether the crystal would distort.", "The remaining notes are on the crystal's structure and ground state.", "Its volume ends 7% smaller than in the measured structure from which it began. The calculation leaves out thermal and zero-point expansion.", "Learned potentials relaxed some other structures of this formula and put them higher, and DFT didn't calculate them, so one may still be lower."]}, "run_times": {"this_property": ["r²SCAN+rVV10 finite-difference Γ-point phonons with their ground state (44 atoms, 24 k-points): 17 min on 16 vCPUs (Intel Xeon).", "r²SCAN DFPT permittivity and Born charges with their ground state (44 atoms, 24 k-points, further k-points of its own for the field's response): 55 s on 16 vCPUs (Intel Xeon).", "r²SCAN+rVV10 single point with Berry-phase polarisation, 9 runs (44 atoms, 4×4×4 k-mesh): 11 to 32 s each on 16 vCPUs, summing to 3.1 min.", "Together these used 5.6 vCPU-hours."]}}